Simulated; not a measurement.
{"formula": "TaWO6", "space_group": "Fm-3m", "property": "band gap", "method": {"name": "HSE06, without phonons or spin–orbit coupling", "program": "dft", "known_error": "In our tests HSE06 and r²SCAN disagreed on which magnets are half-metals, as on Co₂MnSi and Co₂FeSi, and we have no test of one spin's gap against measurement."}, "notes": ["HSE06 exaggerates a metal's splitting of the spins, and can make a half-metal of one that really has no such gap, or no moments.", "The calculation keeps the crystal's symmetry, so it could miss a gap that needs orbitals or charges to order, or atoms to pair.", "The remaining notes are on the crystal's structure and ground state.", "Without a U, r²SCAN can turn an insulating oxide or halide with moments into a metal.", "r²SCAN can give a metal moments that are too large, or that the real one lacks, and can choose the wrong order."], "structure": {"cell": {"a": 7.719}, "sites": [["Ta", "4a", 0, 0, 0], ["W", "4b", 0.5, 0.5, 0.5], ["O", "24e", 0.2544, 0, 0]], "relaxed_in": "r²SCAN", "starting_structure": "a calculated one from the Alexandria database"}, "values": {"band_gap_eV": 0.0, "gap_of_one_spin_eV": 3.38, "sizes_of_the_largest_moments_within_atomic_spheres_μB": {"O": 0.19}}, "ground_state": {"method": "r²SCAN", "program": "dft", "energy_above_hull_meV_per_atom": 160, "band_gap_eV": 0.0, "band_gap_with_spin_orbit_eV": 0.0, "magnetic_order": "ferromagnetic"}, "notes_on_the_results": {"notes": ["It is a half-metal in HSE06: the majority spin has a gap of 3.38 eV, with the Fermi level about 0.6 eV above the gap's lower edge.", "In r²SCAN it is a half-metal too."]}, "run_times": {"this_property": ["HSE06 single point with band energies (8 atoms, 5×5×5 k-mesh, bands at 7 k-points, spin-polarised): 1.9 min on 16 vCPUs (AMD EPYC).", "PBEsol+U single point (8 atoms, 3×3×3 k-mesh, spin-polarised): 4 s on 4 vCPUs (AMD EPYC).", "HSE06 single point (8 atoms, 5×5×5 k-mesh, spin-polarised): 21 s on 16 vCPUs (AMD EPYC).", "Together these used 37 vCPU-minutes."]}}